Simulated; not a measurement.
{"formula": "In6TeO12", "space_group": "R-3", "property": "point defect", "of": {"defect": "N on O's site", "site": ["O", "18f", 0.0272, 0.1839, 0.8842]}, "method": {"name": "HSE06 supercell at one k-point, with the atoms held where r²SCAN left them after a search in PBEsol, and corrected for its size", "program": "VASP 6.6.1, with our DFT code for the band gap and the permittivities, and pydefect 0.10.1 for the correction", "known_error": "Only two deep acceptors' levels were checked, which were 0.06 and 0.13 eV deeper than measured."}, "notes": ["VASP then ran HSE06 on three of the defect's structures and on the perfect cell, with the atoms held. Those are the states that were stable in r²SCAN or might become so, and the hybrid hasn't tested any other charge. The valence-band top is the perfect cell's highest level, moved by r²SCAN's step from its k-point to the true top, and the gap of 2.9 eV is HSE06's by our DFT code. These values leave out spin–orbit coupling, which hardly changes the ground state's gap.", "Each charge's spin was chosen at a k-point that splits degenerate levels, and in PBEsol unless another came close there, so a higher one may be the true one. Only the nearest neighbours are listed, so longer bonds may be left out.", "The remaining notes are on the crystal's structure and ground state.", "The gap of an oxide of Zn, Cd, In or tetravalent Sn in r²SCAN is often half the real one."], "caution": "Some of these results are doubtful; see the notes after them.", "structure": {"cell": {"a": 9.479, "c": 9.016}, "sites": [["In", "18f", 0.0361, 0.2507, 0.6447], ["Te", "3a", 0, 0, 0], ["O", "18f", 0.0221, 0.2207, 0.3962], ["O", "18f", 0.0272, 0.1839, 0.8842]], "relaxed_in": "r²SCAN", "starting_structure": "a calculated one from the Materials Project"}, "values": {"host_band_gap_eV": 2.87, "stable_charges": [1, 0, -1], "transition_levels": [{"charges": "+1/0", "above_valence_band_eV": 1.09, "below_conduction_band_eV": 1.78}, {"charges": "0/-1", "above_valence_band_eV": 2.04, "below_conduction_band_eV": 0.83}]}, "ground_state": {"method": "r²SCAN", "program": "our DFT code", "energy_above_hull_meV_per_atom": 4, "magnetic_order": "none"}, "notes_on_the_results": {"notes": ["Charges from +1 to −1 were calculated, in a supercell of 76 atoms whose images lie 9.5 Å apart. There, at one mean-value k-point, away from Γ, VASP relaxed ten defect structures with PBEsol, and then, with r²SCAN, the best at each charge that the defect held. A relaxation stops, often at its first step in the second functional, once it is predicted to gain under 4 meV more in the first or 8 meV in the second, and that gain is counted. One that runs out of steps may have up to 50 meV left. The size correction (after Kumagai and Oba) uses a static permittivity of 14.0 to 15.0 by axis. Of two sites it is on the one that is lowest at a charge of −1, by 0.47 eV in PBEsol. Its other charges were started only there, and on another site its levels may differ.", "As the Fermi level rises through the gap, the defect's charge goes from +1 to 0, then −1. (+1/0) lies 1.09 eV above the valence-band top and 1.78 eV below the conduction-band bottom. (0/−1) lies 2.04 eV above the valence-band top and 0.83 eV below the conduction-band bottom.", "Counting from the valence-band top, the study from r²SCAN's energies, in the same gap, has (+1/0) at 1.24 eV; (0/−1) at 2.08 eV.", "At a charge of −1, it has 1 Te at 1.95 Å and 3 In at 2.20 to 2.41 Å, where O had 1 Te at 1.94 Å and 2 In at 2.24 to 2.30 Å. At a charge of 0, with one unpaired electron and 78% of the atoms' spin on one N, it has 1 Te at 2.01 Å and 2 In at 2.23 to 2.27 Å, where O had 1 Te at 1.94 Å and 2 In at 2.24 to 2.30 Å. At a charge of +1, with two unpaired electrons and 71% of the atoms' spin on one N, it has 1 Te at 2.05 Å and 2 In at 2.35 to 2.43 Å, where O had 1 Te at 1.94 Å and 2 In at 2.24 to 2.30 Å.", "HSE06 often makes so wide a gap too narrow, by a few tenths of an eV or, in the widest, by over 2 eV, so levels may lie further from one edge or both than is given, and one just inside the true gap may be missed."]}, "run_times": {"this_property": ["Our DFT code, HSE06 single point with band energies (19 atoms, 54 k-points, bands at 2 k-points): 71 s on 16 vCPUs (AMD EPYC).", "Our DFT code, r²SCAN single point with band energies (19 atoms, 100 k-points, bands at 4 k-points): 13 s on 4 vCPUs (AMD EPYC).", "Our DFT code, r²SCAN DFPT Γ-point phonons, permittivity and Born charges with their ground state (19 atoms, 81 k-points, further k-points of its own for the field's response): 58 s on 16 vCPUs (AMD EPYC).", "pydefect, finite-size charge corrections, 12 runs: 2 to 3 s each on 4 vCPUs (AMD EPYC), summing to 33 s.", "Its runs, timed or not, include those on the perfect crystal, and the semilocal search for the defect's structures."]}}